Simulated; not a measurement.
{"formula": "Ni4CuGa3", "space_group": "P4/mmm", "property": "plasma frequency and Fermi velocity", "method": {"name": "r²SCAN", "program": "The DFT code and BoltzTraP2 26.3.1", "known_error": "In our tests on 28 metals, its plasma frequencies missed the measured ones by 13% in the median and were mostly too high, most of all in the magnets Fe and FeSn, at 1.7 and 2.6 times the measured."}, "notes": ["BoltzTraP2 interpolated the bands from 340 irreducible k-points. The sums over the Fermi surface are at 300 K, without spin–orbit coupling. The plasma frequency is Drude's, unscreened. All electrons are taken to have one mean free path λ, which isn't calculated. Correlations that make electrons heavier are left out."], "caution": "The crystal's structure or ground state is in some doubt; see the notes after the results.", "structure": {"cell": {"a": 3.794, "c": 6.471}, "sites": [["Ni", "4i", 0, 0.5, 0.2524], ["Cu", "1a", 0, 0, 0], ["Ga", "1b", 0, 0, 0.5], ["Ga", "1c", 0.5, 0.5, 0], ["Ga", "1d", 0.5, 0.5, 0.5]], "relaxed_in": "r²SCAN", "starting_structure": "a calculated one from the Alexandria database"}, "values": {"plasma_frequency_eV": 5.62, "rms_fermi_velocity_1e5_m_per_s": 4.84, "resistivity_times_mean_free_path_1e-16_ohm_m2": 9.27, "lowest_plasma_frequency_eV": 5.16, "highest_plasma_frequency_eV": 6.43, "resistivity_times_mean_free_path_along_best_axis_1e-16_ohm_m2": 8.49, "resistivity_times_mean_free_path_along_worst_axis_1e-16_ohm_m2": 9.73}, "ground_state": {"method": "r²SCAN", "program": "dft", "energy_above_hull_meV_per_atom": 28, "magnetic_order": "none"}, "notes_on_the_results": {"notes": ["The plasma frequency is 5.16 eV in the ab plane and 6.43 along c, with a root mean square of 5.62. On their own k-mesh, these sums have 0.60 states per eV and atom at the Fermi level.", "The resistivity times λ is 9.73 × 10⁻¹⁶ Ω m² in the ab plane and 8.49 along c, with a harmonic mean of 9.27.", "The remaining notes are on the crystal's structure and ground state.", "The crystal's relaxation moved far from the starting structure.", "The crystal's relaxation began in space group Pmma with 16 atoms in the primitive cell, and ended within 0.03 Å of the higher symmetry of space group P4/mmm."]}, "run_times": {"this_property": ["r²SCAN single point with band energies (8 atoms, 486 k-points, bands at 147 k-points): 25 s on 4 vCPUs (Intel Xeon).", "r²SCAN single point with band energies, 2 runs (8 atoms, 486 k-points): 7 s (bands at 340 k-points) and 16 s (bands at 320 k-points) on 16 vCPUs.", "BoltzTraP2, band interpolation and Boltzmann transport, 2 runs (8 atoms, 6 bands): 7 s (147 irreducible k-points) and 7 s (340 irreducible k-points) on 4 vCPUs (AMD EPYC).", "Together these used 8.7 vCPU-minutes."]}}